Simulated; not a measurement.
{"formula": "Mg6GeO8", "space_group": "Fm-3m", "property": "point defect", "of": {"defect": "interstitial Ge"}, "method": {"name": "HSE06 supercell at one k-point, with the atoms held where r²SCAN left them after a search in PBEsol, and corrected for its size", "program": "VASP 6.6.1, with our DFT code for the band gap and the permittivities, and pydefect 0.10.1 for the correction", "known_error": "This sort of defect wasn't checked systematically, but donors' levels deeper than 0.1 eV were 0.3 eV from measured ones on average, and anion vacancies' 0.5 eV."}, "notes": ["Only its likeliest places were calculated, so a lower one may have been missed. Only the nearest neighbours are listed, so longer bonds may be left out.", "The remaining notes are on the crystal's structure and ground state.", "The gap in r²SCAN is typically 20 to 30% too narrow, by our tests."], "caution": "Some of these results are doubtful; see the notes after them.", "structure": {"cell": {"a": 8.386}, "sites": [["Mg", "24d", 0, 0.25, 0.25], ["Ge", "4a", 0, 0, 0], ["O", "8c", 0.25, 0.25, 0.25], ["O", "24e", 0.2274, 0, 0]], "relaxed_in": "r²SCAN", "starting_structure": "a calculated one from the Alexandria database"}, "values": {"host_band_gap_eV": 6.18, "stable_charges": [4, 2, 0], "further_charges_may_be_stable": true, "transition_levels": [{"charges": "+4/+2", "above_valence_band_eV": 3.29, "below_conduction_band_eV": 2.89}, {"charges": "+2/0", "above_valence_band_eV": 5.24, "below_conduction_band_eV": 0.94}]}, "ground_state": {"method": "r²SCAN", "program": "our DFT code", "energy_above_hull_meV_per_atom": 11, "magnetic_order": "none"}, "notes_on_the_results": {"notes": ["Charges from +4 to 0 were calculated, in a supercell of 90 atoms whose images lie 10.3 Å apart. There, at one mean-value k-point, away from Γ, VASP relaxed 19 defect structures with PBEsol, and then, with r²SCAN, the best at each charge that the defect held. A relaxation stops, often at its first step in the second functional, once it is predicted to gain under 4 meV more in the first or 8 meV in the second, and that gain is counted. One that runs out of steps may have up to 50 meV left. The size correction (after Kumagai and Oba) uses a static permittivity of 8.7.", "VASP then ran HSE06 on five of the defect's structures and on the perfect cell, with the atoms held. Those are the states that were stable in r²SCAN or might become so, and the hybrid hasn't tested any other charge. The valence-band top is the perfect cell's highest level, moved by r²SCAN's step from its k-point to the true top, and the gap of 6.2 eV is HSE06's by our DFT code.", "As the Fermi level rises through the gap, the defect's charge goes from +4 to +2, then 0. (+4/+2) lies 3.29 eV above the valence-band top and 2.89 eV below the conduction-band bottom. It takes more than one electron at once (negative U), and there the charge +3 lies 1.15 eV higher. (+2/0) lies 5.24 eV above the valence-band top and 0.94 eV below the conduction-band bottom. It takes more than one electron at once (negative U), and there the charge +1 lies 0.18 eV higher. No negative state was found to be stable in the gap.", "Counting from the valence-band top, the study from r²SCAN's energies, in the same gap, has (+4/+2) at 3.29 eV; (+2/0) at 5.24 eV.", "At a charge of +2, it has 6 O at 2.21 to 2.26 Å. At a charge of 0, it has 1 O at 1.80 Å. At a charge of +4, it has 6 O at 1.93 Å.", "No run was made at a negative charge, since the search stops where PBEsol shows no level of the defect's own for more electrons, so such a state isn't ruled out.", "HSE06 often makes so wide a gap too narrow, by a few tenths of an eV or, in the widest, by over 2 eV, so levels may lie further from one edge or both than is given, and one just inside the true gap may be missed."]}, "run_times": {"this_property": ["Our DFT code, r²SCAN single point (15 atoms, 4×4×4 k-mesh): 4 s on 4 vCPUs (AMD EPYC).", "Our DFT code, HSE06 single point with band energies (15 atoms, 4×4×4 k-mesh, bands at 1 k-point): 19 s on 16 vCPUs (AMD EPYC).", "Our DFT code, r²SCAN single point with band energies (15 atoms, 5×5×5 k-mesh, bands at 4 k-points): 4 s on 4 vCPUs (AMD EPYC).", "Our DFT code, r²SCAN DFPT Γ-point phonons, permittivity and Born charges with their ground state (15 atoms, 4×4×4 k-mesh, further k-points of its own for the field's response): 16 s on 16 vCPUs (AMD EPYC).", "pydefect, finite-size charge corrections, 23 runs: 2 to 4 s each on 4 vCPUs (AMD EPYC), summing to 67 s.", "Its runs, timed or not, include those on the perfect crystal, and the semilocal search for the defect's structures."]}}